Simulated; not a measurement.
{"step": "HCl* → Cl* + H*", "covered_by": "Ni*, 18 in the cell, or 15.6 a nm²", "face": "NiSi₂(111)", "about": "Part of a network of reactions for the thermal atomic layer deposition of NiSi2 on itself. The slab was cut from the crystal at rev-vdW-DF2's lattice (a = 5.437 Å), and is 10.9 Å thick, with its lowest 50% of atoms held and Si outermost. In rev-vdW-DF2 it had the lowest surface energy of 18 endings of 9 low-index faces that aren't polar, each in its smallest cell, at chemical potentials midway between those of the film's equilibria with its two neighbouring solids. In rev-vdW-DF2's tests of this slab with Cl, CO and an adatom, a finer k-mesh than the energies' moved an energy of adsorption by up to 0.02 eV (2.5%), a wider cell (where the site was the same) by 0.009 eV (1.1%), and more held layers by 0.01 eV (1.2%), where the percentages are of those energies' mean size.", "method": "Plane-wave PAW DFT in our DFT code. rev-vdW-DF2 made the structures and vibrations, from starts that learned potentials proposed, and r²SCAN+rVV10, optB88-vdW and RPBE are single points on those structures. optB88-vdW is close kin to rev-vdW-DF2, so their agreement shows little. RPBE has no dispersion, so it binds large fragments too weakly, to the slab and to each other. A star marks what is adsorbed. Energies are electronic, with no zero-point energy unless they say so. PET-MAD ran with D3 dispersion. The slab is Ni36Si72, with its lowest 54 atoms held, in a cell of 1.15 nm² by 27.5 Å, with a dipole correction. Its k-mesh is 2×2 shifted for structures and 3×3 shifted for energies, which are extrapolated from a Gaussian smearing of 0.2 eV. Each energy had a search for lower electronic states. rev-vdW-DF2's also tested for a magnet, and the other methods have spin only where it found one. But r²SCAN+rVV10, which favours magnets, was tried with spin on this layer in any case. In a bond or a structure the slab's atoms are marked (s) and the layer's (l), and z is from the slab's highest atom under the layer alone. Atoms count as bonded within 1.22 times the sum of their covalent radii plus 0.1 Å, and hollows of different stacking aren't told apart. Wavenumbers are with the slab held still, so by the reduced mass the stretch of a bond to one of its atoms is too low, by up to about half where that atom is much the lighter. The layer is held still too, so the stretch of a heavy atom's bond to one of its light atoms can be several times too low. The layer serves as the surface. Its atoms stay near their places in the lowest arrangement found in which all touch the slab, and none of the slab's moves by over about 1.8 Å. Each energy is taken against that layer alone. Whatever the equation names is added to the whole layer. Whether such a layer would form, or last at a process's temperature, isn't tested here. Each reactant and product is at its lowest found, in a cell of its own with the whole layer.", "the_layer_alone_in_rev-vdW-DF2": {"copies_by_their_bonds": {"Ni to 3 Ni and 4 Si": 9, "Ni to 1 Ni and 3 Si": 9}, "contacts_of_bonding_length_between_copies": {"Ni–Ni": 27}, "it_rebuilds_the_face": "It moves atoms of the slab by up to about 1.4 Å."}, "search": "The learned potential PET-MAD began 18 scans and 40 guesses with the bonds half made, and refined the lowest. DFT tried 3 of its lowest paths, and a lower one may exist. Moves between sites are taken to be faster than the step.", "known_errors": ["Against 15 barriers of small molecules on Ru, Rh, Ir and NiAl, derived from measurements (three are those of functionals that match molecular beams, one of them RPBE), the mean absolute error was 0.41 eV (46% of the mean size) in rev-vdW-DF2, 0.50 (55%) in r²SCAN+rVV10, 0.35 (39%) in optB88-vdW and 0.16 (18%) in RPBE. On average rev-vdW-DF2 put the 7 from the gas 0.56 eV (77%) too low, the 5 splittings on the surface 0.29 eV (31%) too low and the 3 recombinations 0.28 eV (22%) too high. In rev-vdW-DF2, 29 differences between them of over 0.2 eV (0.87 on average) were 58% off, and 86% had the right sign. So rev-vdW-DF2 missed our pass mark (0.2 eV and 25%, with differences under 50% off and 85% right in sign). RPBE met it. Trends between faces are barely tested. No measured case had a halogen, a precursor or a large ligand, or was on Mo or a silicide.", "That check is of clean faces. Among spectators only two values were checked, water's binding among O on Ru and CO's barrier to burning among O on Rh (with 0.44 of a layer, against the measured 0.5), and the mean absolute error was 0.18 eV (20% of the mean size) in rev-vdW-DF2, 0.33 (37%) in r²SCAN+rVV10, 0.18 (21%) in optB88-vdW and 0.27 (30%) in RPBE. These are too few for a pass.", "A lower arrangement may exist. A fragment that is no step's reactant has seldom had such a start.", "Of 161 random states and tops on covered faces, a search twice as long from another seed found one lower by over 0.1 eV for 29 (18%), by 1.12 eV at most, and only a higher one for 25. It found one for 1 of the 2 that had none.", "In 14 random cases with no spin in the narrower cells, VASP's r²SCAN+rVV10 gave the saddles' heights over their two ends within 0.008 eV of this program's on average (1.0% of their mean size), and 0.04 eV at worst."], "outcome": "The top is a saddle that was converged on DFT's forces, with a negative curvature along its mode. DFT relaxations from its two sides gave the structures before and after it. Those could stop at 0.05 eV/Å, so either may be a shelf and no true minimum.", "top_above_the_reactants_eV": {"covered": {"rev-vdW-DF2": 0.06, "r²SCAN+rVV10": 0.09, "optB88-vdW": 0.08, "RPBE": 0.14, "range": "0.08 eV, of values near zero (0.03 eV without RPBE)"}, "clean": {"rev-vdW-DF2": 0.25, "r²SCAN+rVV10": 0.27, "optB88-vdW": 0.25, "RPBE": 0.42}}, "top_above_the_free_molecule_eV": {"covered": {"rev-vdW-DF2": -0.35, "r²SCAN+rVV10": -0.42, "optB88-vdW": -0.32, "RPBE": 0.14, "range": "0.56 eV, 182% of their mean size (0.10 eV without RPBE)", "signs": "differ, but only by RPBE's"}, "clean": {"rev-vdW-DF2": 0.05, "r²SCAN+rVV10": 0.07, "optB88-vdW": 0.03, "RPBE": 0.43}}, "top_above_the_products_eV": {"covered": {"rev-vdW-DF2": 0.58, "r²SCAN+rVV10": 0.7, "optB88-vdW": 0.6, "RPBE": 0.58, "range": "0.12 eV, 20% of their mean size (0.12 eV without RPBE)"}, "clean": {"rev-vdW-DF2": 1.63, "r²SCAN+rVV10": 1.89, "optB88-vdW": 1.69, "RPBE": 1.66}}, "reaction_energy_eV": {"covered": {"rev-vdW-DF2": -0.52, "r²SCAN+rVV10": -0.61, "optB88-vdW": -0.52, "RPBE": -0.44, "range": "0.17 eV, 33% of their mean size (0.09 eV without RPBE)", "signs": "agree"}, "clean": {"rev-vdW-DF2": -1.38, "r²SCAN+rVV10": -1.62, "optB88-vdW": -1.44, "RPBE": -1.24}}, "rise_of_the_top_from_the_clean_face_eV": {"rev-vdW-DF2": -0.4, "r²SCAN+rVV10": -0.49, "optB88-vdW": -0.35, "RPBE": -0.3, "range": "0.19 eV, 49% of their mean size (0.14 eV without RPBE)", "signs": "agree"}, "rates": {"about": "By transition-state theory, at kT/h over the highest in free energy of the top and the two sides, with no tunnelling, diffusion or count of equivalent paths. Where two fragments meet, a constant is per site, and is to be multiplied by both coverages. The adsorbate's atoms vibrate harmonically on a rigid slab, with imaginary modes and those under 50 cm⁻¹ raised to that, which understates the entropy of what is loosely bound. They leave out the layer's own vibrations and the entropy of its arrangements.", "°C": [200, 300, 400], "forward": {"rev-vdW-DF2_zero_point_change_to_the_top_eV": -0.11, "rev-vdW-DF2_prefactor_over_the_top_at_300_°C_per_s": "5.5e+11", "log10_rate_constant_per_s": {"rev-vdW-DF2": [12.3, 12.2, 12.2], "r²SCAN+rVV10": [12.0, 11.9, 11.9], "optB88-vdW": [12.0, 12.0, 12.0], "RPBE": [11.5, 11.5, 11.6], "range": [0.8, 0.7, 0.6], "range_without_RPBE": [0.3, 0.3, 0.3]}}, "backward": {"rev-vdW-DF2_zero_point_change_to_the_top_eV": -0.1, "rev-vdW-DF2_prefactor_over_the_top_at_300_°C_per_s": "1.1e+13", "log10_rate_constant_per_s": {"rev-vdW-DF2": [7.8, 8.8, 9.5], "r²SCAN+rVV10": [6.5, 7.7, 8.6], "optB88-vdW": [7.5, 8.6, 9.3], "RPBE": [7.8, 8.8, 9.5], "range": [1.3, 1.1, 0.9], "range_without_RPBE": [1.3, 1.1, 0.9]}}, "from_the_gas": {"about": "Of an ideal gas that is trapped at every collision, and then either leaves or takes this step, on 15 sites a nm².", "collisions_per_site_and_s_at_10_Pa": [13000.0, 12000.0, 11000.0], "log10_chance_per_collision": {"rev-vdW-DF2": [0.0, 0.0, 0.0], "r²SCAN+rVV10": [0.0, 0.0, 0.0], "optB88-vdW": [0.0, 0.0, -0.1], "RPBE": [-3.1, -2.9, -2.7], "range": [3.1, 2.9, 2.7], "range_without_RPBE": [0.0, 0.0, 0.1]}}}, "in_rev-vdW-DF2": {"apart": {"HCl*": "Cl to 1 Ni", "Cl*": "Cl to 2 Ni", "H*": "H to 1 Ni and 1 Si"}, "along_the_path": {"before": {"eV_against_the_top_on_the_structures_mesh": -0.06, "parting_Cl1–H2_Å": 1.31, "bonded": "Cl to 1 Ni"}, "top": {"eV_against_the_top_on_the_structures_mesh": 0.0, "parting_Cl1–H2_Å": 1.51, "bonded": "Cl to 1 Ni; H to 1 Ni"}, "after": {"eV_against_the_top_on_the_structures_mesh": -0.43, "parting_Cl1–H2_Å": 3.1, "bonded": "Cl to 1 Ni; H to 1 Ni and 1 Si"}}, "at_the_top": {"bonds_to_the_slab_Å": {"Cl1–Ni(l)": [2.32], "H2–Ni(l)": [1.83]}, "own_bonds_Å": {"Cl1–H2": 1.51}, "bader_charge_e": -0.2, "bader_charges_e": {"Cl1": -0.37, "H2": 0.18}, "work_function_eV": {"the_layer_alone": 4.96, "with_it": 5.08}, "wavenumbers_cm-1": "340i 62 139 308 425 670", "structure_Å": "Cl1 0.00 0.00 2.67; H2 -0.66 1.07 1.83; Ni(l) 0.61 -0.99 0.67; Ni(l) -1.22 2.25 0.54"}}, "notes": ["HCl* is bound differently on the clean face (no bond to the slab), so the two faces' values are of unlike states."], "run_times": ["a search for a fragment's layers with the learned potential PET-MAD (135 atoms): 3,081 s on 16 vCPUs (AMD EPYC).", "anneals by molecular dynamics, and relaxations with a learned potential, and not DFT (126 atoms): 50 s on one shared H100.", "relaxations with a learned potential, and not DFT (126 atoms): 1 s on one shared H100.", "rev-vdW-DF2 relaxation of a slab in our DFT code, 3 runs (126 atoms): 69 to 209 s each on 16 vCPUs (AMD EPYC).", "rev-vdW-DF2 single point on a slab in our DFT code, with a search for lower electronic states, 3 runs (126 to 128 atoms): 46 to 594 s each on 16 vCPUs (AMD EPYC, Intel Xeon).", "a search for a fragment's poses with the learned potential PET-MAD (128 atoms): 277 s on 16 vCPUs (AMD EPYC).", "a search for a step's saddles with the learned potential PET-MAD (128 atoms): 948 s on 16 vCPUs (Intel Xeon).", "rev-vdW-DF2 search for a saddle and its ends in our DFT code, with the learned potential PET-MAD choosing the steps (128 atoms): 1,438 s on 16 vCPUs (Intel Xeon).", "r²SCAN+rVV10 single point on a slab in our DFT code, with a search for lower electronic states, 2 runs (126 to 128 atoms): 247 to 280 s each on 16 vCPUs (AMD EPYC).", "optB88-vdW single point on a slab in our DFT code, with a search for lower electronic states, 2 runs (126 to 128 atoms): 68 to 78 s each on 16 vCPUs (AMD EPYC).", "RPBE single point on a slab in our DFT code, with a search for lower electronic states, 2 runs (126 to 128 atoms): 69 to 97 s each on 16 vCPUs (AMD EPYC, Intel Xeon).", "r²SCAN+rVV10 single point on a slab in our DFT code, with a search for lower electronic states, 2 runs (126 to 128 atoms): 407 to 516 s each on 32 vCPUs (AMD EPYC).", "rev-vdW-DF2 force constants of an adsorbate by finite differences in our DFT code (128 atoms): 427 s on 16 vCPUs (Intel Xeon)."]}